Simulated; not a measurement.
{"property": "segregation of a dopant, solute or vacancy to a planar fault", "host": "Au", "host_structure": "fcc", "fault": "intrinsic stacking fault on (1 1 1)", "guest": "Se on a site of Au", "series": ["Guests on sites of Au at the intrinsic stacking fault on (1 1 1) in fcc Au"], "definition": "A segregation energy is that of the cell with the guest at a site, less that with it at the reference, 13.1 Å from the fault's middle. A negative one means that the fault binds the guest.", "method": "r²SCAN in VASP 6.6.1, with plane waves and PAW, in a fixed periodic cell of 132 sites, in which the faults lie 26 Å apart and the guest 10.1 Å from its images. The learned potential PET-MAD, which knows no charge, relaxed 15 starts, with the guest or its neighbours pushed off each site. r²SCAN relaxed every atom, from each ideal site, with no shake to break a start's symmetry. It took the PAW files Au and Se, and our own optimiser moved the atoms. Any Bader charges are critic2's, on VASP's grid, and any moments are within the PAW spheres. The plane waves had a cutoff of 350 eV, with Gaussian smearing of 0.2 eV, and energies are taken to zero width. It was relaxed on 4×4×1 k-points, and its energy is on 6×6×2. Each final structure was run with and without spin, on the coarser mesh, and the lower state kept. PBEsol and RPBE repeated the main sites as single points on r²SCAN's structures, at 350 and 350 eV. The structures were scaled by 0.989 for PBEsol and 1.017 for RPBE, which brings the pure host to that functional's own volume. There is no spin–orbit coupling, and no vibration or temperature. Neighbours are listed out to 3.56 Å, or to 1.22 times the nearest one's distance if that is more. The clean fault's and the perfect crystal's values are from smaller cells, with their own meshes and cutoffs.", "known_errors": "No segregation energy has been checked directly. The changes that they imply in an intrinsic fault's energy missed their check against four measured alloys of Cu and Ag, with 5 to 10% of solute: all fell, as measured, but the median error was 75% (8 mJ/m²), and the three of Cu fell too far. Wider or longer cells, or denser k-meshes, moved the energies of ten substitutional solutes in nonmagnetic elemental metals by 0.005 eV (5%) on average, and at most by 0.02. Larger cells weren't tried in compounds. A search with three times the starts and no symmetry changed one of 13 cases drawn at random, none of them an interstitial, by over 0.01 eV. That was Ni in TiN, by 0.06, which can leave its site in several directions. A metal's expansion is an estimate, corrected by the finer mesh's stress and a guessed stiffness, and can differ by 0.05 Å from its relaxed structure's. Any checks and tests that are quoted were made in another program, our DFT code, on like cells. On six nonmagnetic solutes in metals, the two programs' segregation energies differed on average by 0.005 eV (6%) in r²SCAN, and 0.006 (9%) in PBEsol and RPBE.", "segregation_energy_on_the_site_nearest_the_fault's_middle_eV": {"r2SCAN": -0.102, "PBEsol": -0.089, "RPBE": -0.082}, "agreement": "The methods agree on the sign. They span 0.02, or 22% of their mean size.", "sites": [{"height_ang": -1.2, "segregation_energy_eV": {"r2SCAN": -0.102, "PBEsol": -0.089, "RPBE": -0.082}, "r2SCAN": {"without_the_guest": {"stacking": "hexagonal", "neighbours_ang": "6 Au at 2.918, 3 Au at 2.926, 3 Au at 2.936"}, "neighbours_ang": "3 Au at 2.859, 6 Au at 2.957, 3 Au at 3.087", "move_off_the_site_ang": 0.17, "bader_charge_e": -0.1, "segregation_on_the_coarser_mesh_eV": -0.108}}, {"height_ang": -3.59, "segregation_energy_eV": {"r2SCAN": -0.055, "PBEsol": -0.042, "RPBE": -0.045}, "r2SCAN": {"without_the_guest": {"stacking": "cubic", "neighbours_ang": "9 Au at 2.918, 3 Au at 2.926"}, "neighbours_ang": "3 Au at 2.856, 6 Au at 2.945, 3 Au at 3.084", "move_off_the_site_ang": 0.16, "bader_charge_e": -0.1, "segregation_on_the_coarser_mesh_eV": -0.046}}, {"height_ang": -5.98, "segregation_energy_eV": {"r2SCAN": -0.013}, "r2SCAN": {"without_the_guest": {"stacking": "cubic", "neighbours_ang": "12 Au at 2.918"}, "neighbours_ang": "6 Au at 2.942, 6 Au at 2.954", "move_off_the_site_ang": 0.0, "bader_charge_e": -0.1, "segregation_on_the_coarser_mesh_eV": -0.016}}, {"height_ang": -10.74, "segregation_energy_eV": {"r2SCAN": -0.001}, "r2SCAN": {"without_the_guest": {"stacking": "cubic", "neighbours_ang": "12 Au at 2.918"}, "neighbours_ang": "6 Au at 2.942, 6 Au at 2.954", "move_off_the_site_ang": 0.0, "bader_charge_e": -0.1, "segregation_on_the_coarser_mesh_eV": 0.001}}, {"height_ang": -13.13, "role": "the reference", "stands_at_eV": 0.0, "r2SCAN": {"without_the_guest": {"stacking": "cubic", "neighbours_ang": "12 Au at 2.918"}, "neighbours_ang": "6 Au at 2.942, 6 Au at 2.954", "move_off_the_site_ang": 0.0, "bader_charge_e": -0.1}}], "change_in_the_fault's_energy_for_each_percent_of_those_sites_mJ_per_m2": {"about": "It's an estimate for dilute guests spread at random, with no segregation. One part sums the energies on the 6 atomic planes of Au nearest the fault, and is uncertain by about 0.7, from the reference alone. The other is from the fault's own stress, as each per cent changes the lattice by +0.073%, taken as alike along all axes.", "r2SCAN": -6.2, "its_parts": {"from_the_sites": -7.4, "from_the_lattice": 1.2}}, "relaxation_volume_at_the_reference_from_the_cell's_pressure_r2SCAN_ang3": 3.9, "clean_fault_r2SCAN": {"energy_mJ_per_m2": 30.9, "expansion_along_the_normal_ang": 0.04, "volume_for_each_site_ang3": 17.6}, "perfect_crystal_r2SCAN": {"space_group": "Fm-3m (225)", "unstrained_cell_to_which_the_indices_refer": {"a_ang": 4.127, "b_ang": 4.127, "c_ang": 4.127, "alpha": 90.0, "beta": 90.0, "gamma": 90.0}, "bulk_modulus_at_fixed_shape_and_sites_GPa": 155}, "structures_r2SCAN": {"about": "The atoms are those nearest the guest, in Å from it, with z along the fault's normal.", "cell_ang": [[8.754, -5.054, 0.0], [0.0, 10.108, 0.0], [0.0, 0.0, 26.255]], "at_a_height_of_-1.2_ang": ["Se 0.000 0.000 0.000", "Au 1.489 0.859 2.284", "Au 0.000 -1.719 2.284", "Au -1.489 0.860 2.284", "Au 1.490 2.548 -0.177", "Au 2.951 0.016 -0.177", "Au -1.461 -2.564 -0.177", "Au 1.461 -2.564 -0.177", "Au -2.951 0.016 -0.177", "Au -1.490 2.548 -0.177", "Au 1.463 0.845 -2.584", "Au 0.000 -1.689 -2.584", "Au -1.463 0.845 -2.584", "Au -2.913 -1.682 2.236", "Au 2.913 -1.682 2.236", "Au 0.000 3.364 2.236", "Au -2.900 -1.674 -2.561", "Au 2.900 -1.674 -2.561", "Au 0.000 3.348 -2.561", "Au 0.000 0.000 4.648", "Au 1.459 -4.224 2.248", "Au -2.929 3.376 2.248", "Au -4.361 -2.518 -0.172", "Au 0.000 5.036 -0.172", "Au 4.361 -2.518 -0.172", "Au 1.453 -4.221 -2.580", "Au -2.930 3.369 -2.580", "Au -1.458 -0.842 -4.961", "Au 0.000 1.684 -4.961", "Au 1.458 -0.842 -4.961"], "at_the_reference": ["Se 0.000 0.000 0.000", "Au 1.471 2.548 0.000", "Au 2.942 0.000 0.000", "Au -1.471 -2.548 0.000", "Au 1.471 -2.548 0.000", "Au -2.942 0.000 0.000", "Au -1.471 2.548 0.000", "Au 1.473 0.850 -2.415", "Au -1.473 -0.850 2.415", "Au 1.473 -0.850 2.415", "Au 0.000 -1.700 -2.415", "Au 0.000 1.700 2.415", "Au -1.473 0.850 -2.415", "Au 2.916 1.684 2.391", "Au -2.916 -1.684 -2.391", "Au 0.000 -3.367 2.391", "Au 2.916 -1.684 -2.391", "Au -2.916 1.684 2.391", "Au 0.000 3.367 -2.391", "Au -4.377 -2.527 0.000", "Au 0.000 5.054 0.000", "Au -4.377 2.527 0.000", "Au 2.921 -3.371 2.394", "Au 1.459 -4.215 -2.394", "Au -1.459 4.215 2.394", "Au -2.921 3.371 -2.394", "Au 1.460 0.843 4.782", "Au -1.460 -0.843 -4.782", "Au 0.000 -1.686 4.782", "Au 1.460 -0.843 -4.782"]}, "run_times": ["r²SCAN relaxation of the perfect crystal, in VASP (1 atoms): 424 s on 16 vCPUs (AMD EPYC).", "r²SCAN relaxation of a fault, with single points of it and of the perfect crystal, in VASP (11 atoms): 1,993 s on 32 vCPUs (AMD EPYC).", "a search of a guest's sites and forms on the learned potential PET-MAD (132 atoms): 50 s on 16 vCPUs (AMD EPYC).", "r²SCAN runs of the wide cell without a guest, in VASP, 2 runs (132 atoms): 3,723 to 7,513 s each on 32 vCPUs (AMD EPYC).", "r²SCAN relaxation and single point of a guest at one site, in VASP, 5 runs (132 atoms): 6,971 to 8,480 s each on 32 vCPUs (AMD EPYC).", "PBEsol search for the perfect crystal's volume, in VASP (1 atoms): 59 s on 16 vCPUs (Intel Xeon).", "PBEsol single points on r²SCAN's structures, in VASP, 3 runs (132 atoms): 2,666 to 3,563 s each on 32 vCPUs (AMD EPYC, Intel Xeon).", "RPBE search for the perfect crystal's volume, in VASP (1 atoms): 77 s on 16 vCPUs (Intel Xeon).", "RPBE single points on r²SCAN's structures, in VASP, 3 runs (132 atoms): 2,978 to 4,457 s each on 32 vCPUs (AMD EPYC)."]}